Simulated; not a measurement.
{"formula": "NbPd2Cu2", "space_group": "C2/m", "property": "optical response and colour of a metal", "method": {"name": "r²SCAN", "program": "dft", "known_error": "In our tests on 21 metals, its reflectance near 633 nm missed the measured one by 4 percentage points in the median, but by 19 to 28 in copper, TiN and AuAl₂, and in an earlier test by 38 in VN."}, "notes": ["The spectrum is that of independent particles, without local fields or spin–orbit coupling. The free electrons' damping isn't calculated, but taken as 0.1 eV. The transitions between bands are smeared by 0.1 eV, and their lifetimes, which would smooth peaks and dips, are left out.", "A reflectance is a flat surface's at normal incidence, and the colour is that of its mirror reflection in daylight. They and ε are means over polarisations. The film is free-standing and has that mean ε, and the sunlight is AM1.5G. The sphere is far smaller than the wavelength, and a value for a range is a mean over photon energy. The dip is the lowest clear local minimum from 390 to 750 nm, and its place is only rough.", "r²SCAN puts the filled d bands of Cu too high, so any transitions from them begin too low, in a true metal by some tenths of an eV.", "The lowest plasmon is taken as the first energy at which ε₁ rises through zero with an ε₂ under 2, or under 5 if that zero is sharp. The strongest peak of energy loss can lie far higher. Over 8 eV ε₁ often grazes zero, so the plasmon can be many eV wide, and another zero could have counted. Its energy hasn't been tested against measurement."], "structure": {"cell": {"a": 8.621, "b": 3.739, "c": 6.089, "beta": 134.21}, "sites": [["Nb", "2a", 0, 0, 0], ["Pd", "4i", 0.4063, 0, 0.2034], ["Cu", "4i", 0.1984, 0, 0.5919]], "relaxed_in": "r²SCAN", "starting_structure": "a calculated one from the Alexandria database"}, "values": {"unscreened_plasma_energy_of_free_electrons_eV": 3.47, "least_unscreened_plasma_energy_over_polarisations_eV": 2.32, "polarisation_of_plasmon_and_onset": "in the direction in which the crystal conducts best", "lowest_plasmon_eV": 11.84, "interband_onset_eV": null, "reflectance_percent": {"450 nm": 54, "550 nm": 53, "633 nm": 57, "650 nm": 57}, "permittivity_at_633_nm": {"ε1": 3.0, "ε2": 27}, "dip_in_reflectance": {"wavelength_nm": 540, "reflectance_percent": 53}, "interband_ε2": {"0.5 eV": 21, "0.75 eV": 29, "1 eV": 41, "1.25 eV": 39, "1.5 eV": 35, "2 eV": 26, "3 eV": 22, "5 eV": 8.1}, "colour_CIELAB": {"L*": 78, "a*": 3, "b*": 0, "C*": 3}, "sunlight_absorbed_by_an_opaque_piece_percent": 43, "daylight_through_a_10_nm_film_percent": 19, "width_of_hyperbolic_range_eV": 0.0, "absorption_of_a_small_sphere_in_water_um2_per_um3": {"400 to 700 nm": 10, "700 to 1350 nm": 3.5}, "mean_interband_ε2_from_800_to_2500_nm": 34}, "ground_state": {"method": "r²SCAN", "program": "dft", "energy_above_hull_meV_per_atom": 38, "magnetic_order": "none"}, "notes_on_the_results": {"notes": ["The free electrons' plasma energy is 3.47 eV (4.1 along b, 3.7 at 29° from c and 2.3 at 15° from a). The plasmon is given for light polarised in the direction in which the crystal conducts best. That polarisation's ε₁ first rises through zero at 0.53 eV, but with an ε₂ of 34 that is too damped to count as a plasmon. The lowest zero that is sharp, or has little loss, is the plasmon at 11.84 eV.", "Up to 8 eV, the mean ε₂ of the transitions between bands has a local peak of 41 at 1.1 eV. For light polarised in the direction in which the crystal conducts best, the ε₂ of the transitions between bands is already over 1 at 0.3 eV, the lowest energy that is looked at, so no onset is given. A clear window, in which it stays under 1 just above the plasmon, is looked for only where the plasmon lies under 5 eV.", "At 633 nm, by axis, ε is −0.24 + 32i at 58° from c, 1.8 + 27i along b and 7.3 + 23i at 13° from a. Depending on the polarisation, the reflectance runs from 52 to 61%, a contrast of 9 points.", "The absorption of a small sphere of it in water has no strong, clear peak between 0.5 and 5 eV, but rises to 63 μm² per μm³ by 5 eV. The sphere's plasmon needs ε₁ near −3.5 and a small ε₂.", "From 2.47 eV to 3.35 eV, ε₁ is negative for one polarisation and positive for another, and that is the widest of several such stretches. But to count as hyperbolic it has to be larger in size than ε₂ in both, and no such range is 0.05 eV wide. Within that stretch it comes nearest at 3.24 eV, where ε is −2.9 + 20i nearly perpendicular to the ab plane and 4.0 + 26i at 7° from a."]}, "run_times": {"this_property": ["r²SCAN single point with independent-particle optics (5 atoms, 864 k-points, 432-point k-mesh for the optics, 82 bands, k·p interpolation between the k-points): 2.0 min on 4 vCPUs (AMD EPYC)."]}}